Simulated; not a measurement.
{"formula": "AgMgBr4", "space_group": "P-1", "property": "effective masses", "method": {"name": "r²SCAN+rVV10 without spin–orbit coupling or phonons, as the bare bands' conductivity masses, averaged over each edge's carriers at 300 K", "program": "The DFT code and BoltzTraP2 26.3.1", "known_error": "We have no test on magnets or on bands as narrow as its holes', whose masses depend strongly on the functional, and whose real carriers often hop as small polarons."}, "notes": ["A carrier's mass is the harmonic mean over directions.", "The distance to the next band is the least at one k-point, among the states within 0.1 eV of the edge.", "The moments are held in their order, which a real crystal may have lost at 300 K. Another order, even of nearly the same energy, can halve or double a heavy mass.", "The magnetic cell is 4 times as large as the crystal's primitive cell. That folds the bands, so the next band can be the same one, brought from another wavevector.", "The remaining notes are on the crystal's structure and ground state.", "r²SCAN+rVV10 can choose the wrong magnetic order, or give one to a crystal that really has none."], "caution": "Some of these results are doubtful; see the notes after them.", "values": {"electron_mass_mₑ": 1.7, "electron_masses_by_direction_mₑ": {"at 21° from [1−10]": 0.7, "at 15° from c": 3.2, "at 28° from [11−1]": 19}, "electron_mass_within_layers_mₑ": 1.4, "electron_density_of_states_mass_mₑ": 3.7, "effective_density_of_conduction_states_at_300_K_per_cm3": 1.8e+20, "distance_to_the_next_conduction_band_of_its_spin_eV": 0.01, "hole_mass_mₑ": 4.0, "hole_masses_by_direction_mₑ": {"at 10° from c": 2.3, "at 8° from [1−10]": 4.6, "at 31° from the normal to the bc plane": 9.8}, "hole_mass_within_layers_mₑ": 4.8, "hole_density_of_states_mass_mₑ": 5.3, "effective_density_of_valence_states_at_300_K_per_cm3": 3e+20, "distance_to_the_next_valence_band_of_its_spin_eV": 0.02}, "structure": {"cell": {"a": 3.926, "b": 6.649, "c": 7.158, "alpha": 63.77, "beta": 76.78, "gamma": 86.22}, "sites": [["Ag", "1a", 0, 0, 0], ["Mg", "1e", 0.5, 0.5, 0], ["Br", "2i", 0.0871, 0.7805, 0.7635], ["Br", "2i", 0.3503, 0.6955, 0.2539]], "relaxed_in": "r²SCAN+rVV10", "starting_structure": "a calculated one from the Alexandria database"}, "ground_state": {"method": "r²SCAN+rVV10", "program": "dft", "energy_above_hull_meV_per_atom": 21, "magnetic_order": "antiferromagnetic"}, "notes_on_the_results": {"notes": ["The gap of these bands, 0.29 eV, is well under HSE06's, 1.04, so their edges may be other states than the real ones, or have other shapes.", "The remaining notes are on the crystal's structure and ground state.", "The crystal's relaxation began in space group C2/m with 6 atoms in the primitive cell, and didn't keep that symmetry.", "Against the structure on which the magnetic orders were first compared, the lowest one's relaxation strains the crystal by up to 6.8% and shifts atoms by up to 0.13 Å.", "In r²SCAN+rVV10, a gap as narrow as this crystal's is often half the real one, or less."]}, "run_times": {"this_property": ["r²SCAN+rVV10 single point with band energies, 8 runs (24 atoms, 160 k-points, spin-polarised): from 95 s (bands at 50 k-points) to 5.0 min (bands at 296 k-points) on 16 vCPUs (Intel Xeon), summing to 24 min.", "BoltzTraP2, band interpolation and Boltzmann transport (24 atoms, 16 bands, 572 irreducible k-points): 6 s on 4 vCPUs (AMD EPYC).", "Together these used 6.3 vCPU-hours."]}}